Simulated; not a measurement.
{"formula": "Cs2K2CdAs2", "space_group": "R-3m", "property": "relaxed structure and formation energy", "method": {"name": "r²SCAN+rVV10", "program": "dft"}, "notes": ["A learned potential took the relaxation's first steps, and DFT finished it. No distortion of lower symmetry was looked for, except any that an order of spins or orbitals brings, so the crystal may be unstable against one.", "The hull is built from a list of measured and predicted phases of these elements, in the same method. Most of those were relaxed by a learned potential and then loosely by DFT, which in a few left the potential's cell as it was.", "The formation energy is relative to bcc Cs, bcc K, hcp Cd and grey As.", "Our list of phases has no other structure of this formula, so none was compared."], "caution": "Some of these results are doubtful; see the notes after them.", "values": {"formation_energy_eV_per_atom": -0.535, "energy_above_hull_meV_per_atom": 9, "cohesive_energy_eV_per_atom": 2.09, "band_gap_eV": 0.85, "gap_is_direct": false, "least_direct_gap_eV": 1.04, "density_g_per_cm3": 3.38, "volume_Å3_per_atom": 42.49, "magnetic_order": "none", "dimensions_of_bonding": 3, "is_polar": false, "nearest_neighbours_Å": {"Cd–As": 2.47, "K–As": 3.52, "Cs–As": 3.65}, "neighbours": {"Cs": "4 As (3 at 3.65 and 1 at 3.67 Å) [CsAs₄ tetrahedron]", "K": "3 As at 3.52 Å [KAs₃, with angles of 113°]", "Cd": "2 As at 2.47 Å (180° apart)", "As": "1 Cd at 2.47 Å, 3 K at 3.52 Å and 4 Cs (3 at 3.65 and 1 at 3.67 Å) [AsCdK₃Cs₄ cube]"}, "shortest_distances_of_other_pairs_Å": {"K–Cd": 3.72}, "lowest_mixture_of_other_formulas": [{"formula": "Cs4CdAs2", "space_group": "R-3m", "share_of_atoms": 0.5, "formation_energy_eV_per_atom": -0.556, "structure_is_by_analogy": true}, {"formula": "K4CdAs2", "space_group": "R-3m", "share_of_atoms": 0.5, "formation_energy_eV_per_atom": -0.532, "structure_is_from": "the Materials Project"}], "energy_above_that_mixture_meV_per_atom": 9}, "structure": {"cell": {"a": 5.871, "c": 29.891}, "sites": [["Cs", "6c", 0, 0, 0.2054], ["K", "6c", 0, 0, 0.3847], ["Cd", "3a", 0, 0, 0], ["As", "6c", 0, 0, 0.0827]], "relaxed_in": "r²SCAN+rVV10", "before_relaxation": {"source": "a calculated one, made by putting other elements into a structure from the Materials Project or the Crystallography Open Database and relaxing it with the learned potential PET-OMat", "space_group": "R-3m", "cell": {"a": 6.036, "c": 30.265}, "sites": [["Cs", "6c", 0, 0, 0.208], ["K", "6c", 0, 0, 0.3858], ["Cd", "3a", 0, 0, 0], ["As", "6c", 0, 0, 0.0832]]}}, "notes_on_the_results": {"notes": ["No moments survive from a start with parallel spins.", "The band gap is indirect, from the zone-boundary point k = (0.5, 0, 0.5) to Γ. The least direct gap lies at Γ. Here k is in the reciprocal axes of the conventional cell.", "At its size, the gap in r²SCAN+rVV10 is typically 20 to 40% too narrow, by our tests, and can be under half the real one."], "on_the_method": {"known_error": "On compounds with a large volume per atom in our tests, it missed measured formation enthalpies by 0.06 eV per atom and volumes by 1.7% on average. Its competing phases and elements may have used any of our builds. Put on one zero, their energies agreed within 0.13 meV per atom in nine of ten, but about one magnetic run in fifty ended in another state."}}, "run_times": {"relaxation_and_ground_state": ["The learned potential PET-MAD, first guess at the structure, which DFT may not use (7 atoms): 10 s on 4 vCPUs (Intel Xeon).", "r²SCAN+rVV10 single point, 2 runs (7 atoms): 15 s (32 k-points, spin-polarised) and 25 s (200 k-points) on 4 vCPUs (Intel Xeon).", "r²SCAN+rVV10 relaxation (7 atoms, 64 k-points, 6 steps): 26 s on 4 vCPUs (Intel Xeon).", "r²SCAN+rVV10 relaxation (7 atoms, 196 k-points, 2 steps): 6 s on 16 vCPUs (AMD EPYC).", "r²SCAN+rVV10 single point with band energies, 2 runs (7 atoms, 108 k-points): 19 s (bands at 8 k-points) and 24 s (bands at 51 k-points) on 4 vCPUs (Intel Xeon).", "Together these used 9.5 vCPU-minutes."]}}